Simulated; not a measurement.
{"formula": "Li3(TeO3)(OH)", "space_group": "P2_1/m", "property": "orbital make-up of the electronic states", "method": {"name": "r²SCAN+rVV10, with Löwdin's projections of the states", "program": "our DFT code", "known_error": "In our tests on 61 crystals, our DFT code and VASP agreed within 0.05 eV on a centre and 1 point on a share nine times in ten, but another choice of orbitals often changes a share by 10 to 60% of itself, and typically moves a centre by 0.1 eV, or by 0.3 for an early metal's d and 0.7 for a metal's p."}, "notes": ["Our DFT code projects the states on free atoms' orbitals, made orthogonal by Löwdin's method, and our own script averages over energy, so counts and shares are approximate.", "A shell's centre is the mean energy of the middle 80% of its filled states, over all its element's atoms, and its marks are the means around their 10% and 90% points. Its count includes its share of the bonds, so a formally empty shell has one too.", "What a shell has below the lowest energy that is counted, as in the 2s bands of N, O and F, is left out, so its count can be short.", "Energies are from the valence-band top, and states are counted down to −12 eV, or −17 for Te 5s. A shell may have gaps between its marks, so its centre is a mean and needn't be a level. Weight in a distant band can pull a mark far out, and the centre too.", "The shares of the highest filled and the lowest empty state are means over any states that are degenerate with them. Those within 0.3 eV can differ, since a flatter band nearby can outweigh that state.", "The rest of the states lies in shells that aren't named, such as most elements' outer s, or in no orbital, as between the atoms. Most metals' empty p shells aren't projected on, so their neighbours' counts and shares take in part of that weight.", "These states are calculated without spin–orbit coupling, which would split Te 5p.", "The remaining notes are on the crystal's structure and ground state.", "The gap in r²SCAN+rVV10 is typically 20 to 30% too narrow, by our tests."], "structure": {"cell": {"a": 5.388, "b": 6.299, "c": 6.55, "beta": 113.53}, "sites": [["Li", "2e", 0.2195, 0.25, 0.1508], ["Li", "4f", 0.2468, 0.5165, 0.8433], ["H", "2e", 0.0411, 0.25, 0.458], ["Te", "2e", 0.6728, 0.25, 0.6744], ["O", "2e", 0.0505, 0.25, 0.8144], ["O", "2e", 0.9806, 0.25, 0.2984], ["O", "4f", 0.4032, 0.5257, 0.1735]], "relaxed_in": "r²SCAN+rVV10", "starting_structure": "a measured one from the Crystallography Open Database"}, "values": {"filled_shells": {"H 1s": {"electrons_per_atom": 0.3, "centre_eV": -4.85, "lower_mark_eV": -5.1, "upper_mark_eV": -4.0}, "Te 5s": {"electrons_per_atom": 1.2, "centre_eV": -7.97, "lower_mark_eV": -9.2, "upper_mark_eV": -0.7}, "Te 5p": {"electrons_per_atom": 2.0, "centre_eV": -3.93, "lower_mark_eV": -5.1, "upper_mark_eV": -1.3}, "O 2p": {"electrons_per_atom": 5.2, "centre_eV": -2.13, "lower_mark_eV": -4.8, "upper_mark_eV": -0.6}}, "shares_within_0.3_eV_of_the_valence_band_top_percent": {"O 2p": 76, "Te 5s": 10, "Te 5p": 10, "the rest": 4}, "shares_within_0.3_eV_of_the_conduction_band_bottom_percent": {"Te 5p": 48, "O 2p": 26, "H 1s": 2, "the rest": 23}, "shares_of_the_highest_filled_state_percent": {"O 2p": 77, "Te 5s": 10, "Te 5p": 9, "the rest": 5}, "shares_of_the_lowest_empty_state_percent": {"Te 5p": 39, "O 2p": 24, "H 1s": 4, "the rest": 32}}, "ground_state": {"method": "r²SCAN+rVV10", "program": "our DFT code", "energy_above_hull_meV_per_atom": 0, "magnetic_order": "none"}, "run_times": {"this_property": ["Our DFT code, r²SCAN+rVV10 single point with density of states (18 atoms, 80 k-points, 891-point k-mesh for the density of states): 21 s on 16 vCPUs (AMD EPYC)."]}}